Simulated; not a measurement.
{"formula": "As2Se3", "space_group": "P2_1/c", "property": "a dopant's or impurity's charge states, levels and formation energy", "of": {"defect": "interstitial O"}, "series": ["Guests between the atoms in As2Se3 (P2_1/c)", "O between the atoms in different crystals"], "results": {"r²SCAN+rVV10": {"method": {"name": "r²SCAN+rVV10 supercell at one k-point, searched from several starting structures in PBEsol, corrected for its size, and set against HSE06's band edges, with the energies of the states that are stable or nearly so from a larger supercell of 120 atoms at four k-points", "program": "VASP 6.6.1 for the supercells and the alignment of the band edges, and our DFT code for the host's permittivities, gap in HSE06 and competing phases, with our own scripts for the search, the relaxations and the size correction", "known_error": "As it's run here, against 10 measured levels of interstitials (all in Si or Ge), this method was 0.08 eV off on average, or 7% of the gap (18% at worst), where guessing mid-gap is 27% off. Any that it didn't find in the gap (2) count as at its edge. That passed our mark. The tests of the method as it's run here weren't blind: the calculation, and our rules for which values count, were refined after results on those cases had been seen, though nothing was fitted to them. Formation energies were checked only for 8 interstitial 3d metals in Si, and were 0.43 eV (16%) from measured ones on average, and mostly too low.", "formation_energies": "They are VASP's, all raised by 0.08 eV, which is our DFT code's difference from it on single points at a charge of 0, each with its own elements. That is because VASP's PAW files here are lighter."}, "values": {"host_band_gap_in_HSE06_eV": 2.0, "stable_charges": [2, 0, -2], "further_charges_may_be_stable": true, "transition_levels": [{"charges": "+2/0", "above_valence_band_eV": 0.4, "below_conduction_band_eV": 1.6}, {"charges": "0/-2", "above_valence_band_eV": 1.39, "below_conduction_band_eV": 0.61}], "formation_energy_with_fermi_level_at_valence_band_top_eV": {"+2": 0.47, "+1": 1.36, "0": 1.26, "-1": 2.73, "-2": 4.04}, "formation_energy_with_fermi_level_in_mid_gap_eV": 1.26, "growth_for_these_energies": {"favours_the_defect": "most", "chemical_potentials_from_elements_at_0_K_eV": {"O": -1.94}, "in_equilibrium_with": ["elemental Se", "solid As₂O₃ from the Materials Project"]}, "capture_of_a_carrier": {"check_of_the_relaxation_energy": {"method": "r²SCAN+rVV10 in VASP, on its own structures, corrected for each cell's size", "in_the_first_supercell_at_one_k_point_eV": 0.63, "in_120_atoms_with_four_k_points_eV": 0.53, "note": "If the defect's level is nearly degenerate, those four can hide a real Jahn–Teller distortion, and that cell's value may itself be too low."}, "charge_before": -2, "captures": "hole", "zero_phonon_line_eV": 1.31, "relaxation_energy_eV": 0.63, "mean_phonon_energy_meV": null, "huang_rhys_factor": null, "classical_barrier_to_nonradiative_capture_eV": null, "emission_peak_if_radiative_eV": 0.68, "emission_width_at_300_K_eV": null}}, "bader_charges": {"method": "Bader's partition of r²SCAN+rVV10's density in our DFT code, on VASP's structures and spins, in units of e. They are usually much smaller than formal charges.", "by_the_cell's_charge": {"+2": {"guest": -1.16, "nearest_neighbours": [{"element": "As", "count": 2, "mean_charge": 1.01, "in_the_perfect_crystal": 0.54}]}, "0": {"guest": -1.07, "nearest_neighbours": [{"element": "As", "count": 1, "mean_charge": 0.92, "in_the_perfect_crystal": 0.53}, {"element": "Se", "count": 1, "mean_charge": 0.31, "in_the_perfect_crystal": -0.39}]}, "−2": {"guest": -1.18, "nearest_neighbours": [{"element": "As", "count": 2, "mean_charge": 0.95, "in_the_perfect_crystal": 0.53}]}}}, "second_code": {"method": "Our DFT code repeated the stable states in r²SCAN+rVV10 as single points on VASP's structures and spins, with its own PAW files and its own energies of the elements. It then searched each for a lower electronic state, with the spin free and the atoms held. The structures, the band edges, any change in a larger supercell and any hydrogen-like estimate are taken from the first calculation, so those aren't checked.", "levels_above_valence_band": {"(+2/0)": {"VASP_eV": 0.4, "dft_eV": 0.4, "difference_as_percent_of_the_gap": 0.0}, "(0/−2)": {"VASP_eV": 1.39, "dft_eV": 1.4, "difference_as_percent_of_the_gap": 0.6}}, "formation_energy_from_the_elements_in_mid_gap": {"VASP_eV": -0.76, "dft_eV": -0.68, "difference_as_percent": 10.8}, "search_by_charge": {"+2": "It found no state more than 0.05 eV lower.", "0": "It found no state more than 0.05 eV lower.", "−2": "It found no state more than 0.05 eV lower."}}}, "HSE06": {"method": {"name": "HSE06 supercell at one k-point, with the atoms relaxed from where r²SCAN+rVV10 left them after a search in PBEsol, and corrected for its size, with r²SCAN+rVV10's changes of energy in a larger supercell of 120 atoms at four k-points", "program": "Our DFT code, after the semilocal runs in VASP 6.6.1, with our own scripts for the search, the relaxations and the size correction", "known_error": "As it's run here, against 9 measured levels of interstitials (all in Si or Ge), this method was 0.13 eV off on average, or 12% of the gap (28% at worst), where guessing mid-gap is 26% off. Any that it didn't find in the gap (2) count as at its edge. That missed our pass mark, since it lacked over a fifth of the levels. It gave no value for 1 more. The tests of the method as it's run here weren't blind: the calculation, and our rules for which values count, were refined after results on those cases had been seen, though nothing was fitted to them."}, "values": {"host_band_gap_eV": 2.04, "stable_charges": [2, 0, -2], "transition_levels": [{"charges": "+2/0", "above_valence_band_eV": 0.36, "below_conduction_band_eV": 1.68}, {"charges": "0/-2", "above_valence_band_eV": 1.54, "below_conduction_band_eV": 0.49}]}}, "DD-RSH-CAM": {"method": {"name": "DD-RSH-CAM supercell at one k-point, with the atoms relaxed from where r²SCAN+rVV10 left them after a search in PBEsol, and corrected for its size, with r²SCAN+rVV10's changes of energy in a larger supercell of 120 atoms at four k-points", "program": "Our DFT code, after the semilocal runs in VASP 6.6.1, with our own scripts for the search, the relaxations and the size correction", "known_error": "As it's run here, against 9 measured levels of interstitials (all in Si or Ge), this method was 0.23 eV off on average, or 20% of the gap (54% at worst), and mostly too high, where guessing mid-gap is 26% off. Any that it didn't find in the gap (2) count as at its edge. That missed our pass mark, since it lacked over a fifth of the levels. It gave no value for 1 more. The tests of the method as it's run here weren't blind: the calculation, and our rules for which values count, were refined after results on those cases had been seen, though nothing was fitted to them."}, "values": {"host_band_gap_eV": 2.16, "stable_charges": [2, 0, -2], "transition_levels": [{"charges": "+2/0", "above_valence_band_eV": 0.44, "below_conduction_band_eV": 1.72}, {"charges": "0/-2", "above_valence_band_eV": 1.61, "below_conduction_band_eV": 0.54}]}}}, "agreement": "The functionals r²SCAN+rVV10, HSE06 and DD-RSH-CAM agree that this defect can turn positive (a donor level) or negative (an acceptor level), and that it is stable at a charge of +2, 0 and −2. A level counts here however deep it is, and needn't dope the crystal. Further charges may be stable in r²SCAN+rVV10. Of the levels that can be compared, (0/−2) differs most: r²SCAN+rVV10, HSE06 and DD-RSH-CAM put it 70%, 75% and 75% of the way up their gaps, and differ by 5% of the gap. These results aren't independent: the hybrids start from r²SCAN+rVV10's structures and spins, or from each other's, and try no other charge, and r²SCAN+rVV10 takes HSE06's band edges.", "formation_energy_from_the_elements_in_mid_gap": {"about": "The guest comes from its element at 0 K, and any atom that it replaces returns to its own, so no compound limits their chemical potentials. The Fermi level is in the middle of HSE06's gap, and each method has its own lowest charge there. The elements have r²SCAN's structures and magnetic orders in each method, but for weak moments and moves worth under 0.05 eV, and any change that r²SCAN found in a larger supercell is added in each. Unless it's noted otherwise, the r²SCAN and rev-vdW-DF2 values are VASP's, shifted by our DFT code's difference from it on single points in r²SCAN. The HSE06 value comes from the same code and supercells as its levels, with no dispersion forces. The rev-vdW-DF2 value comes from single points in VASP on r²SCAN's structures and spins, at each charge within 0.5 eV of the lowest in r²SCAN. HSE06's and rev-vdW-DF2's formation energies haven't been checked against measurements.", "r²SCAN+rVV10": {"program": "VASP, shifted towards our DFT code", "charge": 0, "energy_eV": -0.68}, "HSE06": {"program": "our DFT code", "charge": 0, "energy_eV": -0.47, "by_charge_with_fermi_level_at_valence_band_top_eV": {"+2": -1.18, "0": -0.47, "−2": 2.62}}, "rev-vdW-DF2": {"program": "VASP, shifted towards our DFT code", "charge": 0, "energy_eV": -0.75}, "agreement": {"on_the_sign": "they agree", "spread_eV": 0.28, "spread_as_percent_of_the_mean_size": 44}}, "explaining_quantities": {"about": "These are for the first supercell, and the charges that came out stable, except those whose energy is only an estimate. Each functional relaxes from the last one's structure, and stops once it's predicted to gain under 8 meV more (16 in r²SCAN, after its first step), so distances may be a few hundredths of an Å off its own minimum, or still the last one's. One k-point can split bonds that should be equal, by as much as 6% for a soft centre in a narrow gap, and so a splitting of that size doesn't show a real distortion. A guest's move off its site may be false too. Orbitals are Kohn–Sham ones at the supercell's one k-point, which misses the band edges, and count from that functional's own valence-band top with no correction for the cell's charge, so they aren't transition levels. The nearest atoms needn't all be bonded.", "host_band_edges_on_r²SCAN+rVV10's_structure_with_the_mean_potentials_aligned": {"r²SCAN+rVV10": {"valence_band_top_eV": 0.0, "conduction_band_bottom_eV": 1.48}, "HSE06": {"valence_band_top_eV": -0.25, "conduction_band_bottom_eV": 1.75}}, "host_static_permittivity_in_r²SCAN_principal_values": [7.4, 12.0, 14.9], "r²SCAN+rVV10": {"moments_and_shares": "within VASP's atomic spheres", "by_charge": {"+2": {"nearest_atoms_Å": {"As": [1.82, 1.82], "Se": [3.19, 3.22]}, "largest_move_of_a_host_atom_Å": 2.64, "the_cell's_moment_μB": 0, "highest_filled_orbital": {"eV": -0.1, "percent_on_the_guest": 0}, "lowest_empty_orbital": {"eV": 1.22, "percent_on_the_guest": 0}}, "0": {"nearest_atoms_Å": {"Se": [1.81, 3.13], "As": [1.87, 3.07]}, "largest_move_of_a_host_atom_Å": 0.55, "the_cell's_moment_μB": 0, "highest_filled_orbital": {"eV": -0.11, "percent_on_the_guest": 3}, "lowest_empty_orbital": {"eV": 1.59, "percent_on_the_guest": 0}}, "-2": {"nearest_atoms_Å": {"As": [1.78, 1.91], "Se": [2.88, 3.11]}, "largest_move_of_a_host_atom_Å": 0.55, "the_cell's_moment_μB": 0, "highest_filled_orbital": {"eV": 0.28, "percent_on_the_guest": 8}, "lowest_empty_orbital": {"eV": 1.56, "percent_on_the_guest": 1}}}}, "HSE06": {"moments_and_shares": "Hirshfeld's and Voronoi's, in our DFT code", "by_charge": {"+2": {"nearest_atoms_Å": {"As": [1.8, 1.8], "Se": [3.17, 3.19]}, "largest_move_of_a_host_atom_Å": 2.66, "the_cell's_moment_μB": 0, "highest_filled_orbital": {"eV": -0.14, "percent_on_the_guest": 0}, "lowest_empty_orbital": {"eV": 1.69, "percent_on_the_guest": 0}}, "0": {"nearest_atoms_Å": {"Se": [1.79, 3.11], "As": [1.84, 3.11]}, "largest_move_of_a_host_atom_Å": 0.56, "the_cell's_moment_μB": 0, "highest_filled_orbital": {"eV": -0.13, "percent_on_the_guest": 2}, "lowest_empty_orbital": {"eV": 2.18, "percent_on_the_guest": 0}}, "-2": {"nearest_atoms_Å": {"As": [1.77, 1.91], "Se": [2.93, 3.1]}, "largest_move_of_a_host_atom_Å": 0.57, "the_cell's_moment_μB": 0, "highest_filled_orbital": {"eV": 0.35, "percent_on_the_guest": 6}, "lowest_empty_orbital": {"eV": 2.14, "percent_on_the_guest": 1}}}}, "DD-RSH-CAM": {"moments_and_shares": "Hirshfeld's and Voronoi's, in our DFT code", "by_charge": {"+2": {"nearest_atoms_Å": {"As": [1.78, 1.78], "Se": [3.15, 3.17]}, "largest_move_of_a_host_atom_Å": 2.65, "the_cell's_moment_μB": 0, "highest_filled_orbital": {"eV": -0.14, "percent_on_the_guest": 0}, "lowest_empty_orbital": {"eV": 1.84, "percent_on_the_guest": 0}}, "0": {"nearest_atoms_Å": {"Se": [1.77, 3.09], "As": [1.8, 3.13]}, "largest_move_of_a_host_atom_Å": 0.54, "the_cell's_moment_μB": 0, "highest_filled_orbital": {"eV": -0.14, "percent_on_the_guest": 2}, "lowest_empty_orbital": {"eV": 2.31, "percent_on_the_guest": 0}}, "-2": {"nearest_atoms_Å": {"As": [1.74, 1.88], "Se": [2.94, 3.09]}, "largest_move_of_a_host_atom_Å": 0.57, "the_cell's_moment_μB": 0, "highest_filled_orbital": {"eV": 0.33, "percent_on_the_guest": 5}, "lowest_empty_orbital": {"eV": 2.27, "percent_on_the_guest": 1}}}}}, "structure": {"host": {"relaxed_in": "r²SCAN+rVV10", "relaxed_by": "our DFT code", "cell": {"a": 4.322, "b": 9.996, "c": 12.807, "beta": 109.2}, "sites": [["As", "4e", 0.108, 0.1757, 0.4892], ["As", "4e", 0.3747, 0.1973, 0.7645], ["Se", "4e", 0.1281, 0.6193, 0.5974], ["Se", "4e", 0.3178, 0.0911, 0.3468], ["Se", "4e", 0.4401, 0.702, 0.3782]], "starting_structure": "a measured one from the Crystallography Open Database"}, "defect_in_r²SCAN+rVV10": {"supercell_vectors_Å": [[0.0, 9.996, 0.0], [0.104, 0.0, 12.094], [12.967, 0.0, 0.006]], "the_16_nearest_atoms_from_the_guest_by_charge_Å": {"+2": [["As", 1.24, 0.05, 1.32], ["As", -0.58, 1.46, -0.93], ["Se", 2.24, 2.17, 0.69], ["Se", -1.95, 0.23, -2.55], ["Se", -2.31, 2.14, 0.65], ["Se", -2.3, -1.97, -1.12], ["As", -2.77, 0.02, 1.7], ["Se", 2.11, 0.11, -2.66], ["Se", 0.02, 1.04, 3.24], ["Se", -0.33, -3.01, -2.55], ["As", 3.63, 1.29, -1.1], ["Se", -0.49, -2.86, 2.91], ["Se", 1.59, -3.9, 0.25], ["Se", 4.23, -0.82, -0.12], ["Se", -4.44, -0.9, 0.09], ["As", -0.49, 1.07, -4.56]], "0": [["Se", 0.16, 0.16, -1.79], ["As", -1.47, -0.88, 0.76], ["As", 2.98, -0.65, 0.39], ["Se", -0.06, -2.16, 2.26], ["Se", 0.3, 1.96, 2.52], ["As", 0.83, -2.08, -2.44], ["Se", -1.72, -2.76, -0.69], ["As", 1.79, 2.72, 0.75], ["Se", 2.24, -2.7, -0.6], ["As", -2.45, 2.68, 0.76], ["Se", 0.43, 3.93, -0.9], ["Se", -4.09, 0.03, -1.21], ["As", -1.46, -1.11, 3.93], ["As", 1.9, 2.96, -2.61], ["As", -2.48, 2.87, -2.6], ["As", -3.49, -2.08, -2.22]], "-2": [["As", -1.08, -1.29, -0.59], ["As", -0.03, 1.72, -0.83], ["Se", 2.35, -0.93, 1.38], ["Se", -2.74, -0.87, 1.19], ["Se", 1.54, 0.92, -2.56], ["As", 0.09, 1.94, 2.48], ["Se", 1.48, 2.93, 0.77], ["Se", -0.26, -3.45, 0.37], ["Se", -2.54, 1.0, -2.55], ["As", 1.26, -2.97, 2.14], ["As", 3.51, -1.81, -0.51], ["Se", 1.93, -2.87, -2.1], ["Se", -2.83, 2.9, 0.75], ["Se", -0.17, -1.93, 3.82], ["As", -1.26, -2.19, -3.77], ["As", -4.17, 1.67, -0.89]]}}}, "notes": {"on all the methods": ["Charges from +2 to −2 were calculated, in a supercell of 60 atoms whose images lie 10.0 Å apart. There, at one mean-value k-point, away from Γ, VASP relaxed 140 defect structures with PBEsol, and then, with r²SCAN+rVV10, the best at each charge that the defect held. A relaxation stops, often at its first step in the second functional, once it is predicted to gain under 4 meV more in the first or 8 meV in the second (16 after its first step), and that gain is counted. One that runs out of steps may have up to 50 meV left. The size correction (after Kumagai and Oba) uses a static permittivity of 7.4 to 14.9 by axis. Of the structures in PBEsol, 60 began from random places, at charges of +2, +1, 0, −1 and −2, and 19 of these came to no usable end. Where PBEsol left other forms near the best there, the lowest few were relaxed in r²SCAN+rVV10 too. Last, seven in PBEsol began from the best structure of a nearby charge. That stage, with its finds carried to nearby charges, lowered the first supercell's own state by 0.43 eV at −1 and 0.09 eV at −2. Since the first supercell's size can decide between close structures, one more of them, at a charge of −2, was relaxed in r²SCAN+rVV10 in a larger one too. No clearly lower state came of that.", "At a charge of +2 at least one starting structure didn't settle, or moved atoms too far out for this cell, and is left out.", "Only its likeliest places and some random ones were calculated, so a lower one may have been missed.", "A guest that takes a host atom's site, and leaves that atom between the others, can count as this defect too, but the search often misses such forms. The values aren't compared with those of the two as separate defects, which may cost less.", "At a charge of +2 it has pushed one Se so far that it may have taken that atom's site, and left that atom as the interstitial. The two may then cost less apart.", "Only the nearest neighbours are listed, so longer bonds may be left out.", "Every value leaves out spin–orbit coupling, which in r²SCAN+rVV10 hardly changes the host's gap.", "The host was relaxed with its symmetry kept. On a coarser k-mesh that both codes took, VASP's gap with the supercell's PAW files differs from our DFT code's in HSE06 by −0.006 eV (−0.3%), and in DD-RSH-CAM by +0.011 eV (+0.5%).", "DD-RSH-CAM's share of exact exchange comes from the electronic permittivity in r²SCAN, and wasn't made self-consistent. Fitted to the screening in the random-phase approximation on r²SCAN's bands, its inverse range is 1.20 Å⁻¹.", "The search can still miss a lower structure. In 91 settled defects of a random sample, twelve further random starting structures at each charge that they held lowered the least energy at some Fermi level by over 0.1 eV in 11, in r²SCAN's first supercell. The median of those falls was 0.4 eV (17% of the gap), and the largest 1.9 eV. Counting unstable charges too, 27 of 424 states fell by over 0.1 eV. This record's values include no such further random structures.", "At a charge of −1 and −2, the stage with random starts replaced the search's earlier state, for a gain of under 0.5 eV. That earlier state may not have gone on to any larger supercell or hybrid, where it could be the lower. ", "To scale any error here, 0.1 eV is 5% of this crystal's gap in HSE06. The tests and other runs of ours that the methods' notes cite mostly used earlier builds of the programs."], "on r²SCAN+rVV10": ["Aligned by the mean electrostatic potential, HSE06's valence-band top lies 0.25 eV below r²SCAN+rVV10's, and its conduction-band bottom 0.26 eV above r²SCAN+rVV10's, whose gap is 1.48 eV with the supercell's settings. Unless it is said below, a deep level stays put while those edges move, so its depth changes by that edge's shift.", "With r²SCAN+rVV10, VASP also relaxed the states that are stable or nearly so in a larger supercell, of 120 atoms whose images lie 15.7 Å apart, and corrected them likewise. That changed their energies by +0.12 eV at +2, +0.13 eV at +1, −0.02 eV at 0, 0.00 eV at −1 and −0.13 eV at −2. In that cell they and the perfect crystal were last relaxed with four k-points in place of one, which by itself changed their energies by up to 0.05 eV. The results include those changes, while the structures and the relaxation that follows a capture are the first cell's. Any other charge takes the change of the nearest one that was repeated. Counting from the valence-band top, the first cell alone gave (+2/0) at 0.47 eV; (0/−2) at 1.44 eV.", "The level (+2/0) takes more than one electron at once (negative U), and there the charge +1 lies 0.50 eV higher. The level (0/−2) takes more than one electron at once, but there the charge −1 lies 0.08 eV higher, so near that a negative U isn't shown.", "At a charge of −2, it has 2 As at 1.78 to 1.91 Å. At a charge of 0, it has 1 Se at 1.81 Å and 1 As at 1.87 Å. At a charge of +2, it has 2 As at 1.82 Å, and one Se atom has moved 2.6 Å away from it, and two Se have formed a bond of 2.59 Å.", "From its element at 0 K, whatever else that would form, it costs 1.94 eV less.", "At a charge of −2 the defect can capture a hole from the valence-band top, which frees 1.31 eV. The atoms then rearrange, by 15.6 amu^½ Å in mass-weighted distance, and give 0.63 eV to phonons, so the emission peaks at 0.68 eV. An atom moves by 1.5 Å or more, even to the nearest copy of the final structure. Any error in HSE06's gap passes into these energies. So this capture's relaxation may include a step from one well to another, which one pair of parabolas doesn't describe, and no phonon energy, Huang–Rhys factor, barrier or width is given. This capture is at the level (−1/−2), 1.31 eV above the valence-band top and 0.69 eV below the conduction-band bottom. That isn't among the levels above, since the state at a charge of −1 misses being stable by 0.08 eV where it comes nearest. In that state, with one unpaired electron and 71% of the atoms' spin on three Se and one As, it has 1 As at 1.65 Å. With the atoms held, the captured hole's level lies near its band as the supercell's own run has that, which needn't be at the edge from which these energies count. So it may be mixed with that band's states, which would weaken the forces, and the phonons' energy, the Huang–Rhys factor and any emission's width aren't settled. In our tests of an earlier version of this method in GaN, emission peaks were 0.15 to 0.9 eV too low, or 4 to 26% of its gap.", "O₂ is taken as no richer than at 1000 K and 1 bar, and all else is at 0 K.", "The chemical potentials rest on energies at 0 K in r²SCAN+rVV10, by our DFT code, of the elements, the host and any competing phases, each relaxed within its symmetry and searched for lower magnetic states in small cells. Those phases were picked from lists of known and predicted crystals by earlier calculations and learned potentials' estimates, so one may have been missed. Unmeasured cells that seem to be only the host with a little of the guest weren't counted."], "on HSE06": ["Our DFT code then relaxed the perfect cell and six of the defect's structures in HSE06, on the same lattice but without dispersion forces. The perfect cell's atoms moved by up to 0.04 Å, which gained 0.12 eV, and the defect's structures were given the same moves beforehand. The valence-band top and the gap of 2.04 eV are HSE06's by our DFT code for the crystal's own cell, whose atoms were relaxed likewise, but on a k-mesh and with its symmetry kept. That widened the gap by 0.04 eV.", "At each structure's end our DFT code searched for a lower electronic state, with the net spin free. The atoms were held in that search, so it can miss a state that is lower only once they have moved. For the states that count it found none more than 0.03 eV lower.", "With r²SCAN+rVV10, VASP also relaxed the states that are stable or nearly so in a larger supercell, of 120 atoms whose images lie 15.7 Å apart, and corrected them likewise. That changed their energies by +0.12 eV at +2, +0.13 eV at +1, −0.02 eV at 0, 0.00 eV at −1 and −0.13 eV at −2. In that cell they and the perfect crystal were last relaxed with four k-points in place of one, which by itself changed their energies by up to 0.05 eV. HSE06 wasn't run in that cell, and its energies at those charges are given the same changes. Any other charge takes the change of the nearest one that was repeated.", "As the Fermi level rises through the gap, the defect's charge goes from +2 to 0, then −2. (+2/0) lies 0.36 eV above the valence-band top and 1.68 eV below the conduction-band bottom. It takes more than one electron at once (negative U), and there the charge +1 lies 0.56 eV higher. (0/−2) lies 1.54 eV above the valence-band top and 0.49 eV below the conduction-band bottom. It takes more than one electron at once (negative U), and there the charge −1 lies 0.19 eV higher.", "Counting from the valence-band top, the study from r²SCAN+rVV10's energies, in HSE06's gap of 2.00 eV on r²SCAN's structure, has (+2/0) at 0.40 eV; (0/−2) at 1.39 eV.", "At a charge of −2, it has 2 As at 1.77 to 1.91 Å. At a charge of 0, it has 1 Se at 1.79 Å and 1 As at 1.84 Å. At a charge of +2, it has 2 As at 1.80 Å, and one Se atom has moved 2.7 Å away from it, and two Se have formed a bond of 2.56 Å.", "The defect's own relaxation in HSE06 gained 0.03 eV at +2, 0.03 eV at +1, 0.03 eV at 0, 0.06 eV at −1 and 0.03 eV at −2.", "The following capture's numbers are only for information, and aren't settled, since one of its two states isn't counted as stable. At a charge of −2 the defect can capture a hole from the valence-band top, which frees 1.36 eV. The atoms then rearrange, by 15.7 amu^½ Å in mass-weighted distance, and give 0.71 eV to phonons, so the emission peaks at 0.65 eV. An atom moves by 1.5 Å or more, even to the nearest copy of the final structure. Any error in HSE06's gap passes into these energies. So this capture's relaxation may include a step from one well to another, which one pair of parabolas doesn't describe, and no phonon energy, Huang–Rhys factor, barrier or width is given. This capture is at the level (−1/−2), 1.36 eV above the valence-band top and 0.68 eV below the conduction-band bottom. That isn't among the levels above, since the state at a charge of −1 misses being stable by 0.19 eV where it comes nearest. In that state, with one unpaired electron and 71% of the atoms' spin on three Se and one As, it has 1 As at 1.64 Å."], "on DD-RSH-CAM": ["Our DFT code then relaxed the perfect cell and six of the defect's structures in DD-RSH-CAM, on the same lattice but without dispersion forces. The perfect cell's atoms moved by up to 0.04 Å, which gained 0.13 eV, and the defect's structures were given the same moves beforehand. The valence-band top and the gap of 2.16 eV are DD-RSH-CAM's by our DFT code for the crystal's own cell, whose atoms were relaxed likewise, but on a k-mesh and with its symmetry kept. That widened the gap by 0.04 eV. DD-RSH-CAM's share of exact exchange falls from 100% at short range to 11% at long range, which is the inverse of the crystal's electronic permittivity, and is half way between at 0.4 Å.", "At each structure's end our DFT code searched for a lower electronic state, with the net spin free. The atoms were held in that search, so it can miss a state that is lower only once they have moved. For the states that count it found none more than 0.03 eV lower.", "With r²SCAN+rVV10, VASP also relaxed the states that are stable or nearly so in a larger supercell, of 120 atoms whose images lie 15.7 Å apart, and corrected them likewise. That changed their energies by +0.12 eV at +2, +0.13 eV at +1, −0.02 eV at 0, 0.00 eV at −1 and −0.13 eV at −2. In that cell they and the perfect crystal were last relaxed with four k-points in place of one, which by itself changed their energies by up to 0.05 eV. DD-RSH-CAM wasn't run in that cell, and its energies at those charges are given the same changes. Any other charge takes the change of the nearest one that was repeated.", "As the Fermi level rises through the gap, the defect's charge goes from +2 to 0, then −2. (+2/0) lies 0.44 eV above the valence-band top and 1.72 eV below the conduction-band bottom. It takes more than one electron at once (negative U), and there the charge +1 lies 0.55 eV higher. (0/−2) lies 1.61 eV above the valence-band top and 0.54 eV below the conduction-band bottom. It takes more than one electron at once (negative U), and there the charge −1 lies 0.22 eV higher.", "Counting from the valence-band top, the study from r²SCAN+rVV10's energies, in HSE06's gap of 2.0 eV, has (+2/0) at 0.40 eV; (0/−2) at 1.39 eV. That puts (+2/0) 1.60 eV and (0/−2) 0.61 eV below HSE06's conduction-band bottom.", "At a charge of −2, it has 2 As at 1.74 to 1.88 Å. At a charge of 0, it has 1 Se at 1.77 Å and 1 As at 1.80 Å. At a charge of +2, it has 2 As at 1.78 Å, and one Se atom has moved 2.7 Å away from it, and two Se have formed a bond of 2.57 Å.", "The defect's own relaxation in DD-RSH-CAM gained 0.05 eV at +2, 0.05 eV at +1, 0.07 eV at 0, 0.08 eV at −1 and 0.05 eV at −2.", "The following capture's numbers are only for information, and aren't settled, since one of its two states isn't counted as stable. At a charge of −2 the defect can capture a hole from the valence-band top, which frees 1.39 eV. The atoms then rearrange, by 15.7 amu^½ Å in mass-weighted distance, and give 0.67 eV to phonons, so the emission peaks at 0.72 eV. An atom moves by 1.5 Å or more, even to the nearest copy of the final structure. Any error in DD-RSH-CAM's gap passes into these energies. So this capture's relaxation may include a step from one well to another, which one pair of parabolas doesn't describe, and no phonon energy, Huang–Rhys factor, barrier or width is given. This capture is at the level (−1/−2), 1.39 eV above the valence-band top and 0.77 eV below the conduction-band bottom. That isn't among the levels above, since the state at a charge of −1 misses being stable by 0.22 eV where it comes nearest. In that state, with one unpaired electron and 71% of the atoms' spin on three Se and one As, it has 1 As at 1.63 Å."]}, "run_times": ["HSE06 single point, with a search for lower states, in our DFT code, 2 runs (60 to 61 atoms): 781 to 1,164 s each on 8 vCPUs (AMD EPYC, Intel Xeon).", "HSE06 relaxation, with a search for lower states, in our DFT code, 8 runs (60 to 61 atoms): 997 to 5,573 s each on 8 vCPUs (AMD EPYC, Intel Xeon).", "HSE06 band edges of the host in our DFT code, 2 runs (20 atoms): 52 to 126 s each on 16 vCPUs (AMD EPYC, Intel Xeon).", "HSE06 relaxation of the host's own cell in our DFT code (20 atoms): 133 s on 8 vCPUs (Intel Xeon).", "DD-RSH-CAM single point, with a search for lower states, in our DFT code, 2 runs (60 to 61 atoms): 1,477 to 1,641 s each on 8 vCPUs (AMD EPYC, Intel Xeon).", "DD-RSH-CAM relaxation, with a search for lower states, in our DFT code, 8 runs (60 to 61 atoms): 1,244 to 5,796 s each on 8 vCPUs (AMD EPYC, Intel Xeon).", "DD-RSH-CAM band edges of the host in our DFT code, 2 runs (20 atoms): 115 to 230 s each on 16 vCPUs (Intel Xeon).", "DD-RSH-CAM relaxation of the host's own cell in our DFT code (20 atoms): 84 s on 8 vCPUs (AMD EPYC).", "HSE06 single point of a reference in our DFT code (2 atoms): 10 s on 8 vCPUs (AMD EPYC).", "r²SCAN+rVV10 single point, with a search for lower states, in our DFT code, 4 runs (60 to 61 atoms): 63 to 312 s each on 8 vCPUs (AMD EPYC, Intel Xeon).", "r²SCAN+rVV10 single point of a reference in our DFT code (2 atoms): 19 s on 8 vCPUs (AMD EPYC)."]}